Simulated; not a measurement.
{"material": "amorphous SiO₂/largely crystalline HfO₂ with an oxide layer of 50% Ga and 50% Sc, at 3.6×10¹⁴ cations/cm²", "family": "thinner and thicker dipole layers between amorphous silica and largely crystalline hafnia", "design": {"dopant": "Sc", "codopant": "Ga", "share": 50, "cations": 4}, "added_cations_1e14_per_cm2": {"Ga": 1.81, "Sc": 1.81}, "method": "Learned potentials made this structure. NEP89 quenched the two films, and PET-MAD relaxed them, and then, with every mass set to 25 u, melted the middle of the stack at 5000 K, held it at 3200 K for 4.5 ps, cooled it to 1400 K in 9 ps and then to 100 K, and relaxed it. r²SCAN at 500 eV (PAW, Γ point, dipole correction) then relaxed it for up to 12 steps, towards 0.12 eV/Å. Atoms tagged 0 stayed where the potentials put them, and those tagged 2 moved as one body. The undoped stacks' and crystalline oxides' values were calculated beforehand in the DFT code, with the same PAW files. A threshold shift is the vacuum step of a blank, which is the same stack with a layer of HfO₂, less this stack's. The blank's layer has as many cations as this one. What HSE06 adds to the blank is taken from a blank with eight. No cell was tested for whether bonds still join the silica to the hafnia.", "check_against_measurements": "At this dose the method failed its check. With La, Al and Y, mean shifts from the blank were 0.165 V off, where predicting no shift gives 0.166, though the three came out in the measured order. From the stack with no layer, which wasn't the check's zero, they were 0.05 V off. The measured values were interpolated or scaled from other doses, and the other elements and quantities are unchecked at this one. No measured shift was compared for Ga. Measured with Sc alone, in other stacks: −0.05 V for a whole film of its oxide, with fixed charge taken out (Adachi et al., ECS Transactions 11(4), 157, 2007).", "limits": "There is no silicon channel, gate metal or fixed charge, and the layer was put at the interface by hand. The potentials have no explicit long-range electrostatics. PET-MAD's energies favour large dipoles more than r²SCAN's do, so it probably exaggerates differences between layers. The slab's free faces can set its gap. The melt's height is fixed by an assumed volume for each oxide, which the added thickness mostly repeats.", "note": "This is one small glass. Its step scatters from glass to glass by 0.6 to 1.2 V, depending on the layer, so only the mean of many is a prediction. A state's shares are as the DFT code divides it among the atoms, and another division would give other shares.", "zero_of_the_shifts": "The blank only adds HfO₂ to HfO₂, which should shift nothing, yet its vacuum step lies 0.21 ± 0.05 V from that of the stack with no layer, for an unknown cause. So the zero of these shifts is unsure by about that much, and those from the blank were mostly more negative than the measured ones. This layer's mean shift is negative from the blank and positive from the stack with no layer, so the calculation doesn't show which way it moves a threshold.", "threshold_shift_of_all_cells_V": {"mean": -0.055, "standard_error": 0.077, "cells": 127, "mean_from_the_stack_with_no_layer": 0.153}, "r2SCAN": {"vacuum_step_hafnia_less_silica_eV": -2.912, "slab_gap_eV": 3.712, "highest_filled_state_shares": {"O": 0.96, "Si": 0.03, "Hf": 0.0, "Sc": 0.01, "Ga": 0.01}, "lowest_empty_state_shares": {"O": 0.39, "Si": 0.0, "Hf": 0.61, "Sc": 0.0, "Ga": 0.0}, "threshold_shift_V": 1.51, "largest_force_left_eV_per_angstrom": 0.111, "dopants": {"Ga": {"effective_coordination_number": 3.77, "oxygen_bond_angstrom": 1.854, "share_of_its_oxygens_on_Si": 0.5, "share_of_its_oxygens_on_Hf": 0.5}, "Sc": {"effective_coordination_number": 3.67, "oxygen_bond_angstrom": 1.983, "share_of_its_oxygens_on_Si": 0.57, "share_of_its_oxygens_on_Hf": 0.43}}, "Si_O_Si_bridges": 43, "oxygens_on_one_Si": 10, "O_O_bonds": 0}, "structure_from_the_learned_potentials": {"cell_angstrom": [10.5, 10.5, 27.0], "elements": "O O O Si O Si Si Si Si O O O Si O O Si O O Si O Si O O Si O Si O Si O Si O O O O O Si O O Si O Si O O O O O O Si O O O O O O O Si O Si Si Si Si O Si O O O O O Si O O O O Hf O Hf Hf O O O O O O O O O Hf Hf O O O Hf O Hf O O O O Hf O Hf O O O Hf O Hf Hf O O O O Hf Hf Hf O Hf Hf O Hf O O O Hf Hf Hf O O O Hf O Hf O O O O O O O O Hf O O O Sc O Ga O O O Sc O O Ga", "tags": "1010011110010111110000110000100011111101010100100001000111101011010101002212212212222111212111222221221121112122122111121111221212211121211112221111111111", "positions_angstrom": [[2.814, 5.325, 9.929], [8.64, 5.703, 7.335], [2.31, 9.864, 8.99], [5.654, 4.928, 6.525], [6.681, 10.021, 8.634], [5.975, 1.003, 8.955], [1.12, 3.246, 14.593], [2.454, 6.394, 11.097], [1.57, 4.764, 9.056], [6.353, 4.644, 7.972], [8.553, 8.902, 7.217], [1.985, 1.9, 14.724], [1.719, 0.686, 8.316], [7.81, 0.76, 11.763], [8.318, 4.788, 14.385], [9.292, 0.273, 11.25], [4.605, 0.906, 9.882], [8.538, 6.461, 11.793], [2.967, 1.622, 5.747], [2.766, 3.223, 5.436], [8.082, 9.222, 8.714], [2.188, 3.916, 7.805], [8.021, 7.761, 9.457], [1.111, 2.406, 10.724], [8.873, 7.211, 5.188], [7.969, 4.474, 8.182], [9.904, 9.843, 5.176], [2.728, 4.519, 6.389], [10.366, 3.373, 13.578], [0.227, 0.651, 5.717], [0.451, 7.987, 6.557], [4.494, 1.259, 5.253], [7.87, 3.29, 12.212], [9.087, 10.13, 9.732], [8.2, 4.989, 9.699], [2.886, 8.372, 9.166], [1.229, 1.738, 9.312], [6.159, 6.48, 10.652], [8.563, 2.838, 5.794], [2.643, 2.265, 11.354], [8.208, 5.837, 5.764], [6.91, 2.083, 9.802], [2.876, 1.287, 7.341], [5.42, 2.178, 11.957], [8.455, 3.114, 7.408], [5.592, 3.574, 5.66], [2.058, 4.608, 14.533], [9.53, 8.482, 6.003], [0.432, 0.506, 7.332], [6.58, 5.996, 5.717], [1.726, 0.815, 5.055], [1.942, 7.736, 10.323], [4.114, 5.325, 6.651], [0.811, 6.047, 8.344], [7.326, 1.817, 5.378], [7.766, 6.439, 10.397], [10.345, 1.574, 11.352], [4.067, 1.382, 11.392], [5.059, 7.567, 11.116], [1.43, 6.865, 7.092], [6.983, 2.124, 11.454], [1.761, 5.754, 5.94], [8.701, 3.307, 13.622], [0.727, 3.917, 10.187], [8.563, 4.352, 5.108], [3.846, 6.744, 11.858], [5.712, 1.647, 7.492], [4.406, 8.273, 9.761], [5.797, 2.002, 5.921], [5.54, 8.576, 12.275], [2.737, 7.598, 7.722], [9.898, 2.016, 5.413], [8.094, 3.063, 20.132], [9.567, 10.062, 21.516], [1.402, 5.938, 12.182], [9.569, 3.062, 21.517], [1.73, 8.312, 20.413], [6.739, 8.332, 18.253], [0.363, 4.81, 21.884], [2.843, 6.562, 20.129], [9.38, 1.141, 17.754], [5.564, 6.564, 19.935], [8.422, 1.314, 21.945], [3.171, 4.812, 21.943], [8.092, 6.565, 20.133], [0.696, 3.475, 16.198], [5.362, 2.818, 17.78], [2.761, 8.311, 16.506], [0.362, 8.313, 21.887], [4.16, 1.142, 18.014], [5.563, 10.062, 19.936], [5.397, 10.076, 17.75], [3.867, 6.195, 16.765], [0.043, 6.657, 17.831], [0.316, 3.062, 19.929], [5.611, 1.312, 21.892], [2.845, 3.062, 20.128], [8.422, 8.314, 21.945], [4.317, 3.061, 21.519], [1.438, 4.867, 18.295], [6.98, 1.314, 20.42], [3.17, 1.313, 21.942], [3.0, 8.039, 14.483], [4.033, 10.098, 15.943], [6.982, 4.813, 20.419], [9.166, 6.581, 16.296], [5.436, 6.711, 17.86], [0.102, 10.048, 17.749], [0.314, 10.061, 19.93], [4.221, 8.405, 17.925], [0.314, 6.563, 19.93], [8.423, 4.815, 21.944], [7.961, 8.323, 16.423], [6.978, 8.314, 20.422], [1.732, 4.811, 20.413], [1.534, 9.968, 16.342], [2.452, 4.836, 16.568], [2.733, 1.168, 16.481], [8.6, 3.157, 16.734], [4.314, 10.062, 21.52], [1.471, 8.273, 18.273], [6.402, 4.765, 18.104], [9.343, 4.955, 18.163], [7.96, 5.018, 16.567], [1.731, 1.313, 20.413], [9.568, 6.563, 21.516], [9.328, 9.883, 15.738], [5.612, 4.812, 21.889], [3.751, 0.195, 12.434], [4.315, 6.561, 21.519], [5.566, 3.062, 19.935], [7.869, 1.306, 16.234], [6.634, 6.65, 16.284], [10.309, 7.428, 13.944], [3.17, 8.312, 21.941], [6.746, 10.024, 16.241], [0.362, 1.313, 21.884], [6.716, 1.266, 18.284], [9.41, 8.418, 17.951], [1.407, 1.393, 18.124], [10.247, 3.048, 17.912], [2.842, 10.063, 20.129], [8.091, 10.063, 20.132], [5.61, 8.312, 21.894], [1.591, 6.626, 13.954], [8.37, 1.948, 14.421], [8.668, 6.553, 13.555], [3.566, 3.215, 16.821], [1.378, 6.682, 16.232], [7.888, 8.088, 14.339], [4.366, 9.343, 13.619], [9.822, 9.747, 12.368], [6.224, 2.525, 16.088], [9.473, 9.127, 13.992]]}, "structure_after_r2SCAN": {"cell_angstrom": [10.5, 10.5, 27.0], "elements": "O O O Si O Si Si Si Si O O O Si O O Si O O Si O Si O O Si O Si O Si O Si O O O O O Si O O Si O Si O O O O O O Si O O O O O O O Si O Si Si Si Si O Si O O O O O Si O O O O Hf O Hf Hf O O O O O O O O O Hf Hf O O O Hf O Hf O O O O Hf O Hf O O O Hf O Hf Hf O O O O Hf Hf Hf O Hf Hf O Hf O O O Hf Hf Hf O O O Hf O Hf O O O O O O O O Hf O O O Sc O Ga O O O Sc O O Ga", "tags": "1010011110010111110000110000100011111101010100100001000111101011010101002212212212222111212111222221221121112122122111121111221212211121211112221111111111", "positions_angstrom": [[2.829, 5.316, 9.9], [8.64, 5.703, 7.335], [2.316, 9.868, 8.99], [5.654, 4.928, 6.525], [6.681, 10.021, 8.634], [5.954, 0.989, 8.937], [1.023, 3.345, 14.416], [2.446, 6.39, 11.044], [1.569, 4.769, 9.035], [6.353, 4.644, 7.972], [8.553, 8.902, 7.217], [1.855, 1.984, 14.582], [1.719, 0.686, 8.316], [7.783, 0.781, 11.766], [8.25, 4.849, 14.271], [9.268, 0.341, 11.196], [4.576, 0.92, 9.862], [8.568, 6.472, 11.737], [2.967, 1.622, 5.747], [2.766, 3.223, 5.436], [8.082, 9.222, 8.714], [2.188, 3.916, 7.805], [7.998, 7.77, 9.453], [1.079, 2.45, 10.7], [8.873, 7.211, 5.188], [7.969, 4.474, 8.182], [9.904, 9.843, 5.176], [2.728, 4.519, 6.389], [10.306, 3.514, 13.372], [0.227, 0.651, 5.717], [0.451, 7.987, 6.557], [4.494, 1.259, 5.253], [7.789, 3.348, 12.106], [9.072, 10.162, 9.706], [8.186, 4.987, 9.698], [2.886, 8.38, 9.148], [1.237, 1.715, 9.332], [6.153, 6.486, 10.686], [8.563, 2.838, 5.794], [2.612, 2.34, 11.344], [8.208, 5.837, 5.764], [6.889, 2.07, 9.774], [2.876, 1.287, 7.341], [5.384, 2.186, 11.938], [8.455, 3.114, 7.408], [5.592, 3.574, 5.66], [2.007, 4.667, 14.389], [9.53, 8.482, 6.003], [0.432, 0.506, 7.332], [6.58, 5.996, 5.717], [1.726, 0.815, 5.055], [1.939, 7.742, 10.3], [4.114, 5.325, 6.651], [0.811, 6.047, 8.344], [7.326, 1.817, 5.378], [7.751, 6.439, 10.368], [10.276, 1.664, 11.309], [4.021, 1.429, 11.347], [5.036, 7.568, 11.112], [1.43, 6.865, 7.092], [6.935, 2.127, 11.409], [1.761, 5.754, 5.94], [8.656, 3.402, 13.473], [0.698, 3.94, 10.144], [8.563, 4.352, 5.108], [3.812, 6.748, 11.851], [5.712, 1.647, 7.492], [4.4, 8.269, 9.756], [5.797, 2.002, 5.921], [5.499, 8.607, 12.252], [2.737, 7.598, 7.722], [9.898, 2.016, 5.413], [7.916, 3.139, 19.936], [9.39, 10.138, 21.321], [1.345, 5.93, 12.078], [9.391, 3.138, 21.321], [1.552, 8.388, 20.218], [6.595, 8.414, 18.067], [0.186, 4.886, 21.688], [2.665, 6.638, 19.933], [9.244, 1.219, 17.577], [5.386, 6.64, 19.739], [8.244, 1.389, 21.749], [2.993, 4.888, 21.747], [7.914, 6.641, 19.937], [0.507, 3.597, 15.991], [5.233, 2.894, 17.563], [2.625, 8.382, 16.352], [0.185, 8.388, 21.691], [4.02, 1.22, 17.845], [5.385, 10.138, 19.74], [5.26, 10.161, 17.552], [3.726, 6.255, 16.623], [-0.1, 6.731, 17.632], [0.139, 3.137, 19.733], [5.434, 1.388, 21.696], [2.668, 3.138, 19.932], [8.245, 8.39, 21.75], [4.139, 3.137, 21.323], [1.268, 4.92, 18.113], [6.803, 1.389, 20.225], [2.992, 1.389, 21.746], [2.921, 8.106, 14.372], [3.924, 10.181, 15.782], [6.804, 4.889, 20.223], [9.044, 6.664, 16.101], [5.301, 6.786, 17.665], [-0.046, 10.127, 17.54], [0.136, 10.137, 19.734], [4.092, 8.485, 17.745], [0.137, 6.638, 19.734], [8.246, 4.891, 21.748], [7.834, 8.404, 16.251], [6.801, 8.389, 20.226], [1.555, 4.886, 20.218], [1.417, 10.042, 16.165], [2.317, 4.904, 16.406], [2.609, 1.242, 16.311], [8.367, 3.23, 16.662], [4.136, 10.138, 21.324], [1.319, 8.348, 18.09], [6.243, 4.839, 17.911], [9.19, 5.054, 17.978], [7.826, 5.108, 16.388], [1.553, 1.388, 20.217], [9.39, 6.638, 21.32], [9.23, 9.963, 15.612], [5.434, 4.887, 21.693], [3.67, 0.245, 12.381], [4.137, 6.637, 21.323], [5.389, 3.137, 19.739], [7.745, 1.375, 16.056], [6.505, 6.736, 16.096], [10.275, 7.521, 13.843], [2.992, 8.388, 21.745], [6.624, 10.093, 16.046], [0.185, 1.389, 21.688], [6.571, 1.337, 18.098], [9.268, 8.489, 17.783], [1.257, 1.476, 17.93], [10.086, 3.137, 17.718], [2.664, 10.138, 19.934], [7.914, 10.139, 19.937], [5.433, 8.388, 21.698], [1.546, 6.696, 13.8], [8.383, 2.059, 14.318], [8.65, 6.626, 13.479], [3.43, 3.293, 16.666], [1.258, 6.74, 16.063], [7.833, 8.174, 14.187], [4.302, 9.4, 13.546], [9.87, 9.824, 12.288], [6.04, 2.51, 15.866], [9.425, 9.2, 13.868]]}, "run_times": ["melt and quench of 2 cells with the learned potential PET-MAD, 64 runs (154 atoms): 1,962 to 5,348 s each on 4 vCPUs (AMD EPYC, Intel Xeon).", "r²SCAN relaxation, 128 runs (154 atoms): 89 to 797 s each on 16 vCPUs (AMD EPYC, Intel Xeon).", "HSE06 single point, 4 runs (154 atoms): 390 to 873 s each on 16 vCPUs (AMD EPYC, Intel Xeon)."]}